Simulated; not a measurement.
{"formula": "RhPtSn4", "space_group": "P4/mmm", "property": "Bader charges", "method": {"name": "r²SCAN, with Bader's analysis of the density", "program": "our DFT code", "known_error": "In our tests on over 100 crystals, our DFT code's and VASP's mean charges of an element differed by 0.01 e in the median, and by about 0.3 e at most, in perchlorates, where our DFT code's match a calculation with all the electrons."}, "notes": ["A Bader charge is not an oxidation state: in a salt it's usually smaller, and in an alloy it also counts how the atoms share the space.", "Our own script averages the atoms' charges, and gives any maximum of the density on a bond between two like atoms of a non-metal or metalloid to those atoms.", "Electrons between the atoms, as in an electride, count as an atom's unless the density has a maximum there.", "The values leave out spin–orbit coupling."], "values": {"mean_charges_e": {"Rh": -0.97, "Pt": -1.32, "Sn": 0.57}, "mean_basin_volumes_Å3": {"Rh": 21.1, "Pt": 24.5, "Sn": 21.4}}, "structure": {"cell": {"a": 4.521, "c": 6.421}, "sites": [["Rh", "1a", 0, 0, 0], ["Pt", "1d", 0.5, 0.5, 0.5], ["Sn", "4i", 0, 0.5, 0.2451]], "relaxed_in": "r²SCAN", "starting_structure": "a calculated one from the Alexandria database"}, "ground_state": {"method": "r²SCAN", "program": "our DFT code", "energy_above_hull_meV_per_atom": 0, "magnetic_order": "none"}, "run_times": {"this_property": ["Our DFT code, r²SCAN single point with Bader charges (6 atoms, 640 k-points): 18 s on 4 vCPUs (AMD EPYC)."]}}